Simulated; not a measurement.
{"material": "amorphous Ti₀.₈Ho₀.₂O₁.₁₆N₀.₅ on 4H-SiC", "family": "amorphous insulators on GaN and silicon carbide", "design": {"channel": "4H-SiC", "host": "Ti", "guest": "Ho", "share": 0.2, "nitrogen": 0.3}, "what": "one periodic stack of amorphous Ti₀.₈Ho₀.₂O₁.₁₆N₀.₅ and 4H-SiC(0001), with two interfaces", "formula": "Ho8Ti30C120H24N22O51Si120", "method": "Quenched from the melt with the learned potential PET-MAD, and partly relaxed in r²SCAN (our DFT code) with the channel's inner planes held. The barriers use this stack's line-up, HSE06 edges for the channel, and dielectric-dependent PBE0 edges for the vibrating glass. The channel is two mirrored halves, whose backs are capped with hydrogen and face each other across a gap.", "check_against_measurements": {"summary": "Barriers for holes were compared with 18 photoemission values from three groups, mostly of simple oxides on GaN. A change of insulator within one group's values was 0.63 eV off, against 1.03 eV for predicting no change, but among the metal oxides alone it was hardly better than predicting no change. Barriers for electrons failed the same check (1.6 eV off, no better than no change), and oxynitrides, the interface's own dipole and the other properties are unchecked.", "properties": {"barrier for holes": {"bar": "missed, with an error in a change of 0.63 eV, where 0.5 was allowed and predicting no change gives 1.03", "least_change_taken_as_resolved": "0.65 eV"}}, "failed": {"barrier for electrons": "an error in a change of 1.63 eV, against a bar of 0.50 and 1.60 for predicting no change"}}, "known_limit": "Against 12 measured cases on GaN and SiC, ten of this method's conduction edges were within about 0.8 eV, as often high as low. MgO's was about 3 eV too low, and that of an oxide of Al and Ti 1.5 eV too high. So a change in the barrier for electrons between insulators was no better than predicting none. Where our DFT code holds a lanthanide's 4f shell in the core, it uses pslibrary's PAW files with an added f projector. That projector was set by agreement with VASP, so a repeat in VASP isn't wholly independent.", "caveats": ["The learned potential treated Ho as Y. DFT has Ho with its 4f shell in the core, so the edges leave out any 4f levels.", "By our own rule, a cell is partly crystallised if its cations' strongest Bragg peak is over half a perfect crystal's. Glassy ones have 0.15 to 0.4 of it, and some lie between.", "The hybrid's gaps of these glasses can miss those of real films by about 2 eV either way. Silica's is 9.9 eV against a measured 8.9 (Afanas'ev and Stesmans, 2000), and MgO's barriers on GaN are 2.3 eV for holes and 0.1 for electrons, against a measured 1.2 and 2.8 (Supardan and colleagues, 2019)."], "quench_ps": 13.8, "partly_crystallised": false, "strongest_bragg_peak_of_the_cations": 0.309, "barriers_ev": {"electrons": -0.939, "holes": 1.166}, "r2scan_gap_at_one_k_point_ev": 1.335, "largest_force_left_ev_angstrom": 0.031, "structure_from_learned_potential": {"lattice_angstrom": [[9.228, 5.328, 0.0], [-9.228, 5.328, 0.0], [0.0, 0.0, 43.208]], "sites_fractional": [["Si", 0.9985, 0.503, 0.634], ["Si", 0.1639, 0.8346, 0.6331], ["Si", 0.9976, 0.0018, 0.6349], ["Si", 0.1652, 0.3366, 0.636], ["Si", 0.3268, 0.6647, 0.6362], ["Si", 0.3331, 0.1646, 0.6336], ["Si", 0.4991, 0.5028, 0.6358], ["Si", 0.666, 0.8393, 0.6363], ["Si", 0.4974, 1.0, 0.6345], ["Si", 0.6648, 0.3395, 0.634], ["Si", 0.8323, 0.6717, 0.6348], ["Si", 0.8313, 0.1708, 0.6342], ["C", 0.1645, 0.6684, 0.6195], ["C", 0.3329, 0.9993, 0.6189], ["C", 0.1661, 0.1686, 0.6207], ["C", 0.3328, 0.5012, 0.6206], ["C", 0.4973, 0.8334, 0.621], ["C", 0.4978, 0.3359, 0.6201], ["C", 0.6652, 0.6708, 0.6208], ["C", 0.8317, 0.0038, 0.6203], ["C", 0.6634, 0.1694, 0.6203], ["C", 0.8321, 0.5048, 0.6197], ["C", 0.9977, 0.8355, 0.6198], ["C", 0.9983, 0.3348, 0.6198], ["Si", 0.1665, 0.6668, 0.5761], ["Si", 0.3335, 0.9996, 0.5756], ["Si", 0.1664, 0.1673, 0.5766], ["Si", 0.3334, 0.5002, 0.5767], ["Si", 0.4994, 0.8329, 0.5767], ["Si", 0.4995, 0.3341, 0.5762], ["Si", 0.6661, 0.6675, 0.5766], ["Si", 0.833, 0.0006, 0.5764], ["Si", 0.666, 0.167, 0.5762], ["Si", 0.8332, 0.5012, 0.5761], ["Si", 0.9992, 0.8334, 0.576], ["Si", 0.9999, 0.3333, 0.5762], ["C", 0.1667, 0.5, 0.5615], ["C", 0.3333, 0.8333, 0.5615], ["C", 0.1667, 1.0, 0.5615], ["C", 0.3333, 0.3333, 0.5615], ["C", 0.5, 0.6667, 0.5615], ["C", 0.5, 0.1667, 0.5615], ["C", 0.6667, 0.5, 0.5615], ["C", 0.8333, 0.8333, 0.5615], ["C", 0.6667, 1.0, 0.5615], ["C", 0.8333, 0.3333, 0.5615], ["C", 0.0, 0.6667, 0.5615], ["C", 0.0, 0.1667, 0.5615], ["Si", 0.1667, 0.5, 0.5177], ["Si", 0.3333, 0.8333, 0.5177], ["Si", 0.1667, 1.0, 0.5177], ["Si", 0.3333, 0.3333, 0.5177], ["Si", 0.5, 0.6667, 0.5177], ["Si", 0.5, 0.1667, 0.5177], ["Si", 0.6667, 0.5, 0.5177], ["Si", 0.8333, 0.8333, 0.5177], ["Si", 0.6667, 1.0, 0.5177], ["Si", 0.8333, 0.3333, 0.5177], ["Si", 0.0, 0.6667, 0.5177], ["Si", 0.0, 0.1667, 0.5177], ["C", 0.1667, 0.6667, 0.5031], ["C", 0.3333, 0.0, 0.5031], ["C", 0.1667, 0.1667, 0.5031], ["C", 0.3333, 0.5, 0.5031], ["C", 0.5, 0.8333, 0.5031], ["C", 0.5, 0.3333, 0.5031], ["C", 0.6667, 0.6667, 0.5031], ["C", 0.8333, 0.0, 0.5031], ["C", 0.6667, 0.1667, 0.5031], ["C", 0.8333, 0.5, 0.5031], ["C", 0.0, 0.8333, 0.5031], ["C", 0.0, 0.3333, 0.5031], ["Si", 0.1667, 0.6667, 0.4594], ["Si", 0.3333, 0.0, 0.4594], ["Si", 0.1667, 0.1667, 0.4594], ["Si", 0.3333, 0.5, 0.4594], ["Si", 0.5, 0.8333, 0.4594], ["Si", 0.5, 0.3333, 0.4594], ["Si", 0.6667, 0.6667, 0.4594], ["Si", 0.8333, 0.0, 0.4594], ["Si", 0.6667, 0.1667, 0.4594], ["Si", 0.8333, 0.5, 0.4594], ["Si", 0.0, 0.8333, 0.4594], ["Si", 0.0, 0.3333, 0.4594], ["C", 1.0, 0.5, 0.445], ["C", 0.1667, 0.8333, 0.445], ["C", 0.0, 0.0, 0.445], ["C", 0.1667, 0.3333, 0.445], ["C", 0.3333, 0.6667, 0.445], ["C", 0.3333, 0.1667, 0.445], ["C", 0.5, 0.5, 0.445], ["C", 0.6667, 0.8333, 0.445], ["C", 0.5, 1.0, 0.445], ["C", 0.6667, 0.3333, 0.445], ["C", 0.8333, 0.6667, 0.445], ["C", 0.8333, 0.1667, 0.445], ["Si", 1.0, 0.5, 0.4011], ["Si", 0.1667, 0.8333, 0.4011], ["Si", 0.0, 0.0, 0.4011], ["Si", 0.1667, 0.3333, 0.4011], ["Si", 0.3333, 0.6667, 0.4011], ["Si", 0.3333, 0.1667, 0.4011], ["Si", 0.5, 0.5, 0.4011], ["Si", 0.6667, 0.8333, 0.4011], ["Si", 0.5, 1.0, 0.4011], ["Si", 0.6667, 0.3333, 0.4011], ["Si", 0.8333, 0.6667, 0.4011], ["Si", 0.8333, 0.1667, 0.4011], ["C", 0.1667, 0.6667, 0.3866], ["C", 0.3333, 0.0, 0.3866], ["C", 0.1667, 0.1667, 0.3866], ["C", 0.3333, 0.5, 0.3866], ["C", 0.5, 0.8333, 0.3866], ["C", 0.5, 0.3333, 0.3866], ["C", 0.6667, 0.6667, 0.3866], ["C", 0.8333, 0.0, 0.3866], ["C", 0.6667, 0.1667, 0.3866], ["C", 0.8333, 0.5, 0.3866], ["C", 0.0, 0.8333, 0.3866], ["C", 0.0, 0.3333, 0.3866], ["H", 0.1667, 0.6667, 0.3618], ["H", 0.3333, 0.0, 0.3618], ["H", 0.1667, 0.1667, 0.3618], ["H", 0.3333, 0.5, 0.3618], ["H", 0.5, 0.8333, 0.3618], ["H", 0.5, 0.3333, 0.3618], ["H", 0.6667, 0.6667, 0.3618], ["H", 0.8333, 0.0, 0.3618], ["H", 0.6667, 0.1667, 0.3618], ["H", 0.8333, 0.5, 0.3618], ["H", 0.0, 0.8333, 0.3618], ["H", 0.0, 0.3333, 0.3618], ["Si", 0.0004, 0.5028, 0.0008], ["Si", 0.1647, 0.8318, 0.0003], ["Si", 0.0008, 0.0019, 0.999], ["Si", 0.1699, 0.3419, 0.0008], ["Si", 0.3361, 0.6681, 0.9999], ["Si", 0.3314, 0.1632, 0.9998], ["Si", 0.5032, 0.4998, 0.0004], ["Si", 0.6655, 0.839, 0.9997], ["Si", 0.5007, 0.0018, 0.0007], ["Si", 0.67, 0.3339, 0.0002], ["Si", 0.8317, 0.665, 0.9986], ["Si", 0.8366, 0.1713, 0.0009], ["C", 0.168, 0.6674, 0.0144], ["C", 0.3316, 0.998, 0.0147], ["C", 0.1671, 0.1698, 0.0138], ["C", 0.3386, 0.5033, 0.0149], ["C", 0.4987, 0.8346, 0.0151], ["C", 0.5005, 0.3309, 0.0139], ["C", 0.6678, 0.6697, 0.0137], ["C", 0.8358, 0.003, 0.0145], ["C", 0.6679, 0.1684, 0.0151], ["C", 0.8335, 0.5014, 0.015], ["C", 0.9982, 0.8331, 0.0138], ["C", 0.0016, 0.3376, 0.0154], ["Si", 0.167, 0.6669, 0.0582], ["Si", 0.3328, 0.9994, 0.0583], ["Si", 0.1665, 0.1671, 0.0578], ["Si", 0.3346, 0.5008, 0.0584], ["Si", 0.4997, 0.8334, 0.0583], ["Si", 0.5001, 0.3326, 0.058], ["Si", 0.6671, 0.6674, 0.0578], ["Si", 0.834, 0.0005, 0.0581], ["Si", 0.6669, 0.1671, 0.0585], ["Si", 0.8333, 0.5003, 0.0584], ["Si", 0.9993, 0.8332, 0.0578], ["Si", 0.0001, 0.334, 0.0586], ["C", 0.1667, 0.5, 0.0727], ["C", 0.3333, 0.8333, 0.0727], ["C", 0.1667, 1.0, 0.0727], ["C", 0.3333, 0.3333, 0.0727], ["C", 0.5, 0.6667, 0.0727], ["C", 0.5, 0.1667, 0.0727], ["C", 0.6667, 0.5, 0.0727], ["C", 0.8333, 0.8333, 0.0727], ["C", 0.6667, 1.0, 0.0727], ["C", 0.8333, 0.3333, 0.0727], ["C", 0.0, 0.6667, 0.0727], ["C", 0.0, 0.1667, 0.0727], ["Si", 0.1667, 0.5, 0.1165], ["Si", 0.3333, 0.8333, 0.1165], ["Si", 0.1667, 1.0, 0.1165], ["Si", 0.3333, 0.3333, 0.1165], ["Si", 0.5, 0.6667, 0.1165], ["Si", 0.5, 0.1667, 0.1165], ["Si", 0.6667, 0.5, 0.1165], ["Si", 0.8333, 0.8333, 0.1165], ["Si", 0.6667, 1.0, 0.1165], ["Si", 0.8333, 0.3333, 0.1165], ["Si", 0.0, 0.6667, 0.1165], ["Si", 0.0, 0.1667, 0.1165], ["C", 0.1667, 0.6667, 0.1311], ["C", 0.3333, 0.0, 0.1311], ["C", 0.1667, 0.1667, 0.1311], ["C", 0.3333, 0.5, 0.1311], ["C", 0.5, 0.8333, 0.1311], ["C", 0.5, 0.3333, 0.1311], ["C", 0.6667, 0.6667, 0.1311], ["C", 0.8333, 0.0, 0.1311], ["C", 0.6667, 0.1667, 0.1311], ["C", 0.8333, 0.5, 0.1311], ["C", 0.0, 0.8333, 0.1311], ["C", 0.0, 0.3333, 0.1311], ["Si", 0.1667, 0.6667, 0.1748], ["Si", 0.3333, 0.0, 0.1748], ["Si", 0.1667, 0.1667, 0.1748], ["Si", 0.3333, 0.5, 0.1748], ["Si", 0.5, 0.8333, 0.1748], ["Si", 0.5, 0.3333, 0.1748], ["Si", 0.6667, 0.6667, 0.1748], ["Si", 0.8333, 0.0, 0.1748], ["Si", 0.6667, 0.1667, 0.1748], ["Si", 0.8333, 0.5, 0.1748], ["Si", 0.0, 0.8333, 0.1748], ["Si", 0.0, 0.3333, 0.1748], ["C", 1.0, 0.5, 0.1893], ["C", 0.1667, 0.8333, 0.1893], ["C", 0.0, 0.0, 0.1893], ["C", 0.1667, 0.3333, 0.1893], ["C", 0.3333, 0.6667, 0.1893], ["C", 0.3333, 0.1667, 0.1893], ["C", 0.5, 0.5, 0.1893], ["C", 0.6667, 0.8333, 0.1893], ["C", 0.5, 1.0, 0.1893], ["C", 0.6667, 0.3333, 0.1893], ["C", 0.8333, 0.6667, 0.1893], ["C", 0.8333, 0.1667, 0.1893], ["Si", 1.0, 0.5, 0.2331], ["Si", 0.1667, 0.8333, 0.2331], ["Si", 0.0, 0.0, 0.2331], ["Si", 0.1667, 0.3333, 0.2331], ["Si", 0.3333, 0.6667, 0.2331], ["Si", 0.3333, 0.1667, 0.2331], ["Si", 0.5, 0.5, 0.2331], ["Si", 0.6667, 0.8333, 0.2331], ["Si", 0.5, 1.0, 0.2331], ["Si", 0.6667, 0.3333, 0.2331], ["Si", 0.8333, 0.6667, 0.2331], ["Si", 0.8333, 0.1667, 0.2331], ["C", 0.1667, 0.6667, 0.2477], ["C", 0.3333, 0.0, 0.2477], ["C", 0.1667, 0.1667, 0.2477], ["C", 0.3333, 0.5, 0.2477], ["C", 0.5, 0.8333, 0.2477], ["C", 0.5, 0.3333, 0.2477], ["C", 0.6667, 0.6667, 0.2477], ["C", 0.8333, 0.0, 0.2477], ["C", 0.6667, 0.1667, 0.2477], ["C", 0.8333, 0.5, 0.2477], ["C", 0.0, 0.8333, 0.2477], ["C", 0.0, 0.3333, 0.2477], ["H", 0.1667, 0.6667, 0.2725], ["H", 0.3333, 0.0, 0.2725], ["H", 0.1667, 0.1667, 0.2725], ["H", 0.3333, 0.5, 0.2725], ["H", 0.5, 0.8333, 0.2725], ["H", 0.5, 0.3333, 0.2725], ["H", 0.6667, 0.6667, 0.2725], ["H", 0.8333, 0.0, 0.2725], ["H", 0.6667, 0.1667, 0.2725], ["H", 0.8333, 0.5, 0.2725], ["H", 0.0, 0.8333, 0.2725], ["H", 0.0, 0.3333, 0.2725], ["O", 0.4931, 0.997, 0.674], ["Ti", 0.2468, 0.5394, 0.9285], ["O", 0.9951, 0.5098, 0.9624], ["N", 0.0691, 0.2457, 0.8078], ["Ti", 0.0519, 0.9982, 0.8736], ["Ti", 0.6934, 0.9614, 0.7681], ["O", 0.5159, 0.5099, 0.6743], ["O", 0.1506, 0.8238, 0.9618], ["Ti", 0.8417, 0.865, 0.6996], ["O", 0.548, 0.3267, 0.9037], ["O", 0.3056, 0.4198, 0.912], ["N", 0.9934, 0.4943, 0.6734], ["Ti", 0.3187, 0.9583, 0.6956], ["O", 0.6749, 0.1767, 0.7252], ["Ho", 0.5354, 0.4253, 0.8155], ["O", 0.3786, 0.4838, 0.7947], ["O", 0.5093, 0.1903, 0.8517], ["Ho", 0.066, 0.2033, 0.9282], ["Ti", 0.0059, 0.6748, 0.9305], ["O", 0.4283, 0.3654, 0.7389], ["O", 0.2721, 0.8187, 0.7257], ["O", 0.136, 0.2157, 0.747], ["O", 0.3089, 0.0782, 0.7264], ["Ti", 0.1513, 0.4898, 0.6963], ["O", 0.3291, 0.1944, 0.7903], ["O", 0.5389, 0.8779, 0.7338], ["Ti", 0.6758, 0.3164, 0.8746], ["O", 0.3407, 0.9803, 0.906], ["N", 0.7736, 0.1505, 0.7833], ["N", 0.1705, 0.6609, 0.9062], ["N", 0.0073, 0.8195, 0.9056], ["Ti", 0.7903, 0.3339, 0.7568], ["N", 0.8649, 0.513, 0.9029], ["Ti", 0.049, 0.518, 0.8777], ["O", 0.319, 0.1376, 0.9624], ["N", 0.6857, 0.6727, 0.7274], ["Ti", 0.72, 0.8249, 0.8305], ["O", 0.5688, 0.9408, 0.9005], ["O", 0.8069, 0.0045, 0.7273], ["N", 0.3772, 0.3685, 0.8577], ["Ti", 0.3772, 0.8346, 0.8909], ["O", 0.1679, 0.8476, 0.6711], ["Ho", 0.3221, 0.991, 0.8205], ["O", 0.8668, 0.8263, 0.8555], ["Ti", 0.3695, 0.8349, 0.7607], ["N", 0.0098, 0.6387, 0.847], ["Ti", 0.3621, 0.208, 0.878], ["Ti", 0.6865, 0.5264, 0.7005], ["Ti", 0.4752, 0.5505, 0.8832], ["O", 0.5127, 0.0128, 0.9632], ["O", 0.1727, 0.3668, 0.9638], ["O", 0.3355, 0.1446, 0.671], ["Ti", 0.8166, 0.7376, 0.7601], ["O", 0.0969, 0.8648, 0.8002], ["N", 0.8236, 0.6476, 0.9583], ["Ho", 0.0594, 0.0477, 0.7823], ["O", 0.8098, 0.1749, 0.6728], ["N", 0.3054, 0.6457, 0.6751], ["Ti", 0.4368, 0.2011, 0.7576], ["O", 0.6142, 0.3145, 0.7777], ["O", 0.7289, 0.2118, 0.9057], ["O", 0.5205, 0.488, 0.9625], ["N", 0.161, 0.3418, 0.6756], ["N", 0.2033, 0.0862, 0.8472], ["Ti", 0.0203, 0.6658, 0.8033], ["Ti", 0.1635, 0.286, 0.8448], ["O", 0.0278, 0.3823, 0.9125], ["Ti", 0.8374, 0.3591, 0.6961], ["O", 0.7207, 0.9836, 0.846], ["O", 0.3323, 0.659, 0.9622], ["O", 0.834, 0.0309, 0.9133], ["O", 0.1676, 0.4726, 0.8525], ["O", 0.2836, 0.5318, 0.735], ["Ho", 0.3571, 0.6525, 0.8212], ["O", 0.9665, 0.8806, 0.7389], ["Ho", 0.4846, 0.6689, 0.7054], ["O", 0.6739, 0.3603, 0.672], ["Ho", 0.8076, 0.8255, 0.9301], ["N", 0.0067, 0.1574, 0.8707], ["O", 0.6883, 0.3474, 0.9614], ["Ti", 0.6523, 0.4844, 0.9369], ["N", 0.7973, 0.8743, 0.788], ["Ti", 0.8689, 0.6491, 0.8701], ["O", 0.8385, 0.2895, 0.853], ["O", 0.5198, 0.8308, 0.7911], ["Ho", 0.1765, 0.1658, 0.7], ["Ti", 0.6563, 0.0093, 0.9392], ["O", 0.956, 0.3689, 0.7284], ["O", 0.2238, 0.7125, 0.7901], ["Ti", 0.2193, 0.9939, 0.933], ["Ti", 0.855, 0.3401, 0.9369], ["O", 0.9356, 0.4429, 0.7908], ["O", 0.3585, 0.8374, 0.85], ["N", 0.9863, 0.9902, 0.6745], ["N", 0.1925, 0.1142, 0.9059], ["O", 0.0054, 0.0023, 0.9608], ["O", 0.4065, 0.6686, 0.8985], ["N", 0.5588, 0.6545, 0.8441], ["N", 0.8383, 0.1912, 0.9614], ["N", 0.6732, 0.8586, 0.6766], ["Ti", 0.2897, 0.3914, 0.7583], ["Ti", 0.9092, 0.2765, 0.8106], ["O", 0.6539, 0.6166, 0.9053], ["O", 0.834, 0.6262, 0.7916], ["O", 0.8255, 0.6796, 0.6738], ["O", 0.7073, 0.4814, 0.8522], ["Ti", 0.6788, 0.0274, 0.702], ["Ti", 0.8085, 0.1133, 0.8763], ["N", 0.6631, 0.8635, 0.9611], ["O", 0.4193, 0.0133, 0.7743], ["N", 0.7781, 0.4654, 0.7274]]}, "structure_after_r2scan": {"lattice_angstrom": [[9.228, 5.328, 0.0], [-9.228, 5.328, 0.0], [0.0, 0.0, 43.208]], "sites_fractional": [["Si", 0.999, 0.5005, 0.6336], ["Si", 0.1648, 0.833, 0.6329], ["Si", 0.9983, 0.0, 0.6345], ["Si", 0.1661, 0.3341, 0.6355], ["Si", 0.3275, 0.6623, 0.6354], ["Si", 0.3335, 0.163, 0.6335], ["Si", 0.5, 0.5011, 0.6354], ["Si", 0.6668, 0.8372, 0.6357], ["Si", 0.4981, 0.9983, 0.6341], ["Si", 0.6656, 0.3374, 0.6336], ["Si", 0.8324, 0.6694, 0.6345], ["Si", 0.8317, 0.1688, 0.6336], ["C", 0.1649, 0.6669, 0.6194], ["C", 0.3335, 0.9981, 0.6188], ["C", 0.1667, 0.1667, 0.6205], ["C", 0.3335, 0.4993, 0.6202], ["C", 0.4979, 0.832, 0.6208], ["C", 0.4983, 0.334, 0.6201], ["C", 0.6659, 0.669, 0.6205], ["C", 0.8325, 0.0024, 0.62], ["C", 0.6639, 0.1678, 0.6201], ["C", 0.8327, 0.503, 0.6196], ["C", 0.9983, 0.8336, 0.6197], ["C", 0.999, 0.333, 0.6195], ["Si", 0.1665, 0.6665, 0.576], ["Si", 0.3336, 0.9994, 0.5756], ["Si", 0.1665, 0.1669, 0.5764], ["Si", 0.3335, 0.4997, 0.5765], ["Si", 0.4994, 0.8326, 0.5766], ["Si", 0.4995, 0.3337, 0.5762], ["Si", 0.6662, 0.6672, 0.5765], ["Si", 0.8332, 0.0004, 0.5762], ["Si", 0.6658, 0.1667, 0.5761], ["Si", 0.8334, 0.501, 0.576], ["Si", 0.9993, 0.833, 0.576], ["Si", 0.0, 0.3329, 0.5761], ["C", 0.1667, 0.5, 0.5615], ["C", 0.3333, 0.8333, 0.5615], ["C", 0.1667, 1.0, 0.5615], ["C", 0.3333, 0.3333, 0.5615], ["C", 0.5, 0.6667, 0.5615], ["C", 0.5, 0.1667, 0.5615], ["C", 0.6667, 0.5, 0.5615], ["C", 0.8333, 0.8333, 0.5615], ["C", 0.6667, 1.0, 0.5615], ["C", 0.8333, 0.3333, 0.5615], ["C", 0.0, 0.6667, 0.5615], ["C", 0.0, 0.1667, 0.5615], ["Si", 0.1667, 0.5, 0.5177], ["Si", 0.3333, 0.8333, 0.5177], ["Si", 0.1667, 1.0, 0.5177], ["Si", 0.3333, 0.3333, 0.5177], ["Si", 0.5, 0.6667, 0.5177], ["Si", 0.5, 0.1667, 0.5177], ["Si", 0.6667, 0.5, 0.5177], ["Si", 0.8333, 0.8333, 0.5177], ["Si", 0.6667, 1.0, 0.5177], ["Si", 0.8333, 0.3333, 0.5177], ["Si", 0.0, 0.6667, 0.5177], ["Si", 0.0, 0.1667, 0.5177], ["C", 0.1667, 0.6667, 0.5031], ["C", 0.3333, 0.0, 0.5031], ["C", 0.1667, 0.1667, 0.5031], ["C", 0.3333, 0.5, 0.5031], ["C", 0.5, 0.8333, 0.5031], ["C", 0.5, 0.3333, 0.5031], ["C", 0.6667, 0.6667, 0.5031], ["C", 0.8333, 0.0, 0.5031], ["C", 0.6667, 0.1667, 0.5031], ["C", 0.8333, 0.5, 0.5031], ["C", 0.0, 0.8333, 0.5031], ["C", 0.0, 0.3333, 0.5031], ["Si", 0.1667, 0.6667, 0.4594], ["Si", 0.3333, 0.0, 0.4594], ["Si", 0.1667, 0.1667, 0.4594], ["Si", 0.3333, 0.5, 0.4594], ["Si", 0.5, 0.8333, 0.4594], ["Si", 0.5, 0.3333, 0.4594], ["Si", 0.6667, 0.6667, 0.4594], ["Si", 0.8333, 0.0, 0.4594], ["Si", 0.6667, 0.1667, 0.4594], ["Si", 0.8333, 0.5, 0.4594], ["Si", 0.0, 0.8333, 0.4594], ["Si", 0.0, 0.3333, 0.4594], ["C", 1.0, 0.5, 0.445], ["C", 0.1667, 0.8333, 0.445], ["C", 0.0, 0.0, 0.445], ["C", 0.1667, 0.3333, 0.445], ["C", 0.3333, 0.6667, 0.445], ["C", 0.3333, 0.1667, 0.445], ["C", 0.5, 0.5, 0.445], ["C", 0.6667, 0.8333, 0.445], ["C", 0.5, 1.0, 0.445], ["C", 0.6667, 0.3333, 0.445], ["C", 0.8333, 0.6667, 0.445], ["C", 0.8333, 0.1667, 0.445], ["Si", 1.0, 0.5, 0.4011], ["Si", 0.1667, 0.8333, 0.4011], ["Si", 0.0, 0.0, 0.4011], ["Si", 0.1667, 0.3333, 0.4011], ["Si", 0.3333, 0.6667, 0.4011], ["Si", 0.3333, 0.1667, 0.4011], ["Si", 0.5, 0.5, 0.4011], ["Si", 0.6667, 0.8333, 0.4011], ["Si", 0.5, 1.0, 0.4011], ["Si", 0.6667, 0.3333, 0.4011], ["Si", 0.8333, 0.6667, 0.4011], ["Si", 0.8333, 0.1667, 0.4011], ["C", 0.1667, 0.6667, 0.3866], ["C", 0.3333, 0.0, 0.3866], ["C", 0.1667, 0.1667, 0.3866], ["C", 0.3333, 0.5, 0.3866], ["C", 0.5, 0.8333, 0.3866], ["C", 0.5, 0.3333, 0.3866], ["C", 0.6667, 0.6667, 0.3866], ["C", 0.8333, 0.0, 0.3866], ["C", 0.6667, 0.1667, 0.3866], ["C", 0.8333, 0.5, 0.3866], ["C", 0.0, 0.8333, 0.3866], ["C", 0.0, 0.3333, 0.3866], ["H", 0.1667, 0.6667, 0.3618], ["H", 0.3333, 0.0, 0.3618], ["H", 0.1667, 0.1667, 0.3618], ["H", 0.3333, 0.5, 0.3618], ["H", 0.5, 0.8333, 0.3618], ["H", 0.5, 0.3333, 0.3618], ["H", 0.6667, 0.6667, 0.3618], ["H", 0.8333, 0.0, 0.3618], ["H", 0.6667, 0.1667, 0.3618], ["H", 0.8333, 0.5, 0.3618], ["H", 0.0, 0.8333, 0.3618], ["H", 0.0, 0.3333, 0.3618], ["Si", 0.0005, 0.5001, 0.0007], ["Si", 0.165, 0.8296, 0.0002], ["Si", 0.0006, 0.9994, 0.9989], ["Si", 0.1698, 0.3389, 0.0004], ["Si", 0.3357, 0.6656, 0.9999], ["Si", 0.3321, 0.1616, 0.9997], ["Si", 0.5029, 0.4975, 0.0003], ["Si", 0.6651, 0.8361, 0.9996], ["Si", 0.5007, 0.9993, 0.0004], ["Si", 0.67, 0.3316, 0.0003], ["Si", 0.8323, 0.6622, 0.9985], ["Si", 0.8361, 0.1682, 0.0007], ["C", 0.1679, 0.6655, 0.0142], ["C", 0.3321, 0.9963, 0.0144], ["C", 0.1673, 0.1677, 0.0134], ["C", 0.3381, 0.5008, 0.0146], ["C", 0.4986, 0.8325, 0.0149], ["C", 0.5007, 0.3293, 0.0138], ["C", 0.6678, 0.6673, 0.0134], ["C", 0.8355, 0.0005, 0.0143], ["C", 0.6675, 0.166, 0.0149], ["C", 0.8337, 0.499, 0.0148], ["C", 0.9989, 0.8313, 0.0136], ["C", 0.0019, 0.3351, 0.0151], ["Si", 0.167, 0.6666, 0.0582], ["Si", 0.3329, 0.9989, 0.0582], ["Si", 0.1664, 0.1667, 0.0577], ["Si", 0.3346, 0.5003, 0.0583], ["Si", 0.4995, 0.833, 0.0583], ["Si", 0.5, 0.3322, 0.058], ["Si", 0.6671, 0.6671, 0.0577], ["Si", 0.8339, 0.0001, 0.058], ["Si", 0.6668, 0.1667, 0.0584], ["Si", 0.8333, 0.4999, 0.0583], ["Si", 0.9992, 0.8327, 0.0578], ["Si", 0.0, 0.3335, 0.0585], ["C", 0.1667, 0.5, 0.0727], ["C", 0.3333, 0.8333, 0.0727], ["C", 0.1667, 1.0, 0.0727], ["C", 0.3333, 0.3333, 0.0727], ["C", 0.5, 0.6667, 0.0727], ["C", 0.5, 0.1667, 0.0727], ["C", 0.6667, 0.5, 0.0727], ["C", 0.8333, 0.8333, 0.0727], ["C", 0.6667, 1.0, 0.0727], ["C", 0.8333, 0.3333, 0.0727], ["C", 0.0, 0.6667, 0.0727], ["C", 0.0, 0.1667, 0.0727], ["Si", 0.1667, 0.5, 0.1165], ["Si", 0.3333, 0.8333, 0.1165], ["Si", 0.1667, 1.0, 0.1165], ["Si", 0.3333, 0.3333, 0.1165], ["Si", 0.5, 0.6667, 0.1165], ["Si", 0.5, 0.1667, 0.1165], ["Si", 0.6667, 0.5, 0.1165], ["Si", 0.8333, 0.8333, 0.1165], ["Si", 0.6667, 1.0, 0.1165], ["Si", 0.8333, 0.3333, 0.1165], ["Si", 0.0, 0.6667, 0.1165], ["Si", 0.0, 0.1667, 0.1165], ["C", 0.1667, 0.6667, 0.1311], ["C", 0.3333, 0.0, 0.1311], ["C", 0.1667, 0.1667, 0.1311], ["C", 0.3333, 0.5, 0.1311], ["C", 0.5, 0.8333, 0.1311], ["C", 0.5, 0.3333, 0.1311], ["C", 0.6667, 0.6667, 0.1311], ["C", 0.8333, 0.0, 0.1311], ["C", 0.6667, 0.1667, 0.1311], ["C", 0.8333, 0.5, 0.1311], ["C", 0.0, 0.8333, 0.1311], ["C", 0.0, 0.3333, 0.1311], ["Si", 0.1667, 0.6667, 0.1748], ["Si", 0.3333, 0.0, 0.1748], ["Si", 0.1667, 0.1667, 0.1748], ["Si", 0.3333, 0.5, 0.1748], ["Si", 0.5, 0.8333, 0.1748], ["Si", 0.5, 0.3333, 0.1748], ["Si", 0.6667, 0.6667, 0.1748], ["Si", 0.8333, 0.0, 0.1748], ["Si", 0.6667, 0.1667, 0.1748], ["Si", 0.8333, 0.5, 0.1748], ["Si", 0.0, 0.8333, 0.1748], ["Si", 0.0, 0.3333, 0.1748], ["C", 1.0, 0.5, 0.1893], ["C", 0.1667, 0.8333, 0.1893], ["C", 0.0, 0.0, 0.1893], ["C", 0.1667, 0.3333, 0.1893], ["C", 0.3333, 0.6667, 0.1893], ["C", 0.3333, 0.1667, 0.1893], ["C", 0.5, 0.5, 0.1893], ["C", 0.6667, 0.8333, 0.1893], ["C", 0.5, 1.0, 0.1893], ["C", 0.6667, 0.3333, 0.1893], ["C", 0.8333, 0.6667, 0.1893], ["C", 0.8333, 0.1667, 0.1893], ["Si", 1.0, 0.5, 0.2331], ["Si", 0.1667, 0.8333, 0.2331], ["Si", 0.0, 0.0, 0.2331], ["Si", 0.1667, 0.3333, 0.2331], ["Si", 0.3333, 0.6667, 0.2331], ["Si", 0.3333, 0.1667, 0.2331], ["Si", 0.5, 0.5, 0.2331], ["Si", 0.6667, 0.8333, 0.2331], ["Si", 0.5, 1.0, 0.2331], ["Si", 0.6667, 0.3333, 0.2331], ["Si", 0.8333, 0.6667, 0.2331], ["Si", 0.8333, 0.1667, 0.2331], ["C", 0.1667, 0.6667, 0.2477], ["C", 0.3333, 0.0, 0.2477], ["C", 0.1667, 0.1667, 0.2477], ["C", 0.3333, 0.5, 0.2477], ["C", 0.5, 0.8333, 0.2477], ["C", 0.5, 0.3333, 0.2477], ["C", 0.6667, 0.6667, 0.2477], ["C", 0.8333, 0.0, 0.2477], ["C", 0.6667, 0.1667, 0.2477], ["C", 0.8333, 0.5, 0.2477], ["C", 0.0, 0.8333, 0.2477], ["C", 0.0, 0.3333, 0.2477], ["H", 0.1667, 0.6667, 0.2725], ["H", 0.3333, 0.0, 0.2725], ["H", 0.1667, 0.1667, 0.2725], ["H", 0.3333, 0.5, 0.2725], ["H", 0.5, 0.8333, 0.2725], ["H", 0.5, 0.3333, 0.2725], ["H", 0.6667, 0.6667, 0.2725], ["H", 0.8333, 0.0, 0.2725], ["H", 0.6667, 0.1667, 0.2725], ["H", 0.8333, 0.5, 0.2725], ["H", 0.0, 0.8333, 0.2725], ["H", 0.0, 0.3333, 0.2725], ["O", 0.4944, 0.9939, 0.6737], ["Ti", 0.2461, 0.532, 0.9293], ["O", 0.9957, 0.5036, 0.9622], ["N", 0.0608, 0.2256, 0.8083], ["Ti", 0.0496, 0.9913, 0.8737], ["Ti", 0.6935, 0.948, 0.767], ["O", 0.516, 0.5085, 0.6738], ["O", 0.1521, 0.8203, 0.9614], ["Ti", 0.8443, 0.8611, 0.6989], ["O", 0.5474, 0.3224, 0.9034], ["O", 0.3039, 0.4135, 0.9112], ["N", 0.9944, 0.4875, 0.6731], ["Ti", 0.3202, 0.9542, 0.6956], ["O", 0.6758, 0.1711, 0.7243], ["Ho", 0.5292, 0.4065, 0.8161], ["O", 0.3787, 0.4719, 0.7944], ["O", 0.5077, 0.189, 0.8505], ["Ho", 0.064, 0.1953, 0.9282], ["Ti", 0.0044, 0.6709, 0.931], ["O", 0.4343, 0.3565, 0.7379], ["O", 0.2774, 0.8129, 0.7252], ["O", 0.1427, 0.2095, 0.7476], ["O", 0.3096, 0.0718, 0.7265], ["Ti", 0.1551, 0.4857, 0.6957], ["O", 0.3327, 0.1848, 0.7908], ["O", 0.5404, 0.8718, 0.7331], ["Ti", 0.6771, 0.3125, 0.8742], ["O", 0.3427, 0.9729, 0.9058], ["N", 0.7674, 0.1376, 0.7816], ["N", 0.1737, 0.655, 0.9059], ["N", 0.0052, 0.8098, 0.9051], ["Ti", 0.7966, 0.3306, 0.7568], ["N", 0.866, 0.5058, 0.9028], ["Ti", 0.0528, 0.5137, 0.8782], ["O", 0.3235, 0.1383, 0.9621], ["N", 0.6868, 0.6689, 0.7271], ["Ti", 0.7213, 0.8147, 0.8302], ["O", 0.5785, 0.9419, 0.8986], ["O", 0.8075, 0.9977, 0.7269], ["N", 0.3733, 0.3605, 0.8575], ["Ti", 0.3819, 0.8291, 0.8906], ["O", 0.1706, 0.8436, 0.671], ["Ho", 0.3297, 0.9885, 0.8213], ["O", 0.8687, 0.8172, 0.8544], ["Ti", 0.3702, 0.824, 0.7607], ["N", 0.0104, 0.6306, 0.8474], ["Ti", 0.3603, 0.2025, 0.8781], ["Ti", 0.6842, 0.5201, 0.7004], ["Ti", 0.4747, 0.544, 0.8834], ["O", 0.5135, 0.0074, 0.9626], ["O", 0.1728, 0.3608, 0.9631], ["O", 0.3333, 0.1417, 0.671], ["Ti", 0.8215, 0.7304, 0.7591], ["O", 0.1078, 0.8594, 0.8004], ["N", 0.8259, 0.644, 0.9578], ["Ho", 0.0656, 0.0389, 0.7822], ["O", 0.8103, 0.1711, 0.6723], ["N", 0.3065, 0.6407, 0.6745], ["Ti", 0.4414, 0.1918, 0.7579], ["O", 0.6156, 0.3083, 0.7779], ["O", 0.7308, 0.2078, 0.9058], ["O", 0.5204, 0.4854, 0.9621], ["N", 0.1614, 0.3361, 0.6753], ["N", 0.2009, 0.0749, 0.8474], ["Ti", 0.0283, 0.6604, 0.8033], ["Ti", 0.1572, 0.277, 0.8451], ["O", 0.0284, 0.3761, 0.9126], ["Ti", 0.838, 0.3542, 0.6958], ["O", 0.7206, 0.976, 0.8436], ["O", 0.3326, 0.6557, 0.9621], ["O", 0.8352, 0.0215, 0.9129], ["O", 0.1653, 0.4646, 0.8515], ["O", 0.2891, 0.524, 0.7335], ["Ho", 0.3573, 0.6403, 0.8206], ["O", 0.9695, 0.8768, 0.7382], ["Ho", 0.4878, 0.6678, 0.7045], ["O", 0.6768, 0.3581, 0.6717], ["Ho", 0.8075, 0.8191, 0.9305], ["N", 0.0014, 0.1473, 0.8707], ["O", 0.6881, 0.3433, 0.9612], ["Ti", 0.6509, 0.4781, 0.9372], ["N", 0.7991, 0.863, 0.7874], ["Ti", 0.8711, 0.6424, 0.8704], ["O", 0.8237, 0.2691, 0.8522], ["O", 0.5166, 0.814, 0.7895], ["Ho", 0.1768, 0.1607, 0.7001], ["Ti", 0.6582, 0.0046, 0.9395], ["O", 0.9558, 0.3643, 0.7284], ["O", 0.2225, 0.6943, 0.7892], ["Ti", 0.2263, 0.992, 0.9335], ["Ti", 0.8557, 0.3353, 0.937], ["O", 0.9337, 0.4239, 0.791], ["O", 0.3615, 0.8288, 0.8496], ["N", 0.9883, 0.9882, 0.6742], ["N", 0.1912, 0.1052, 0.906], ["O", 0.0034, 0.9975, 0.9605], ["O", 0.4109, 0.6652, 0.899], ["N", 0.5578, 0.6449, 0.8438], ["N", 0.836, 0.1824, 0.9607], ["N", 0.6748, 0.8543, 0.6761], ["Ti", 0.299, 0.3862, 0.757], ["Ti", 0.8992, 0.255, 0.8106], ["O", 0.655, 0.6112, 0.9051], ["O", 0.8494, 0.6187, 0.7889], ["O", 0.8251, 0.677, 0.6736], ["O", 0.7084, 0.4739, 0.8512], ["Ti", 0.6798, 0.0234, 0.7014], ["Ti", 0.7955, 0.0967, 0.8764], ["N", 0.6638, 0.8575, 0.9605], ["O", 0.4178, 0.0021, 0.7745], ["N", 0.7759, 0.4577, 0.7269]]}, "definitions": "The barrier for holes is the channel's valence edge less the insulator's, and that for electrons is the insulator's conduction edge less the channel's. By our own rule, the glass's valence edge passes over one filled level for every 20 anions, which in oxides usually puts it 0.2 to 0.7 eV under the highest, and with nitrogen can put it further. Its conduction edge passes over up to as many empty levels that are spread over fewer than ten atoms.", "run_times": ["r²SCAN and HSE06 on the channel's crystal in our DFT code (8 atoms): 8 s on 16 vCPUs (Intel Xeon).", "melt, quench and vibrations of the glass with PET-MAD, 6 runs (106 atoms): 894 to 1,368 s each on 4 vCPUs (AMD EPYC, Intel Xeon).", "r²SCAN relaxation of the glass in our DFT code, 6 runs (106 atoms): 441 to 1,061 s each on 16 vCPUs (AMD EPYC, Intel Xeon).", "levels of the glass in our DFT code, once with HSE06 and twice with dielectric-dependent PBE0, 6 runs (106 atoms): 370 to 602 s each on 16 vCPUs (AMD EPYC, Intel Xeon).", "melt and quench of the insulator on the channel with PET-MAD, 10 runs (279 atoms): 581 to 1,340 s each on 16 vCPUs (AMD EPYC, Intel Xeon).", "r²SCAN relaxation of the stack in our DFT code, 10 runs (375 atoms): 239 to 517 s each on 16 vCPUs (AMD EPYC, Intel Xeon)."]}